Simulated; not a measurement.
{"formula": "RbTlPuF6", "space_group": "P-31c", "property": "effective masses", "method": {"name": "r²SCAN without spin–orbit coupling or phonons, as the bare bands' conductivity masses, averaged over each edge's carriers at 300 K", "program": "The DFT code and BoltzTraP2 26.3.1"}, "notes": ["A carrier's mass is the harmonic mean over directions.", "The distance to the next band is the least at one k-point, among the states within 0.1 eV of the edge.", "The masses are averaged over magnetic domains.", "A density-of-states mass is that of one band with both spins which would hold as many carriers.", "The moments are held in their order, which a real crystal may have lost at 300 K. Another order, even of nearly the same energy, can halve or double a heavy mass.", "Values are capped at 50 mₑ. A heavier mass is only rough, and the interpolation's noise can make it far too light.", "In reality an actinide's 5f bands are much changed by spin–orbit coupling and by correlation, which are left out, so the figures for any edge that is made of them are only a rough guide.", "The remaining notes are on the crystal's structure and ground state.", "A partly filled 5f shell has several states in r²SCAN, and a calculation can end in one that is up to 0.1 eV per atom above the lowest, with another gap and another ranking of the magnetic orders.", "r²SCAN puts the filled 5f levels of plutonium too high and the empty ones too low, so the real gap may be much wider than r²SCAN's, as it was by 1.5 to 2 eV in our tests of three dioxides.", "With spin–orbit coupling a gap in r²SCAN is usually too narrow, so it needn't be nearer the real one than the gap without.", "r²SCAN can choose the wrong magnetic order, or give one to a crystal that really has none."], "caution": "Some of these results are doubtful; see the notes after them.", "structure": {"cell": {"a": 6.941, "c": 8.96}, "sites": [["Rb", "2c", "1/3", "2/3", 0.25], ["Tl", "2b", 0, 0, 0], ["Pu", "2d", "2/3", "1/3", 0.25], ["F", "12i", 0.0718, 0.3995, 0.6226]], "relaxed_in": "r²SCAN", "starting_structure": "a calculated one from the Alexandria database"}, "values": {"electron_mass_mₑ": "over 50", "electron_density_of_states_mass_mₑ": 19, "effective_density_of_conduction_states_at_300_K_per_cm3": 2.1e+21, "conduction_bottom_at": "M", "distance_to_the_next_conduction_band_of_its_spin_eV": 0.0, "distance_to_the_conduction_bottom_of_the_other_spin_eV": 0.98, "hole_mass_mₑ": "over 50", "hole_masses_by_direction_mₑ": {"in the ab plane": 48, "along c": "over 50"}, "hole_density_of_states_mass_mₑ": 15, "effective_density_of_valence_states_at_300_K_per_cm3": 1.5e+21, "valence_top_at": "M", "distance_to_the_next_valence_band_of_its_spin_eV": 0.0, "distance_to_the_valence_top_of_the_other_spin_eV": 1.36}, "ground_state": {"method": "r²SCAN", "program": "dft", "energy_above_hull_meV_per_atom": 73, "magnetic_order": "ferromagnetic", "kind_of_order_is_decided_in_this_method": false}, "notes_on_the_results": {"notes": ["The conduction band comes within 0.02 eV of its bottom at M too.", "Electrons, whose edge lies at M: 110 mₑ in all directions. Their band comes within 0.02 eV of that edge at M, where the gap counts as direct. Their density-of-states mass, that of one band with both spins which would hold as many carriers as all their valleys do, is 19.4 mₑ. At the edge's own wavevector, the next band of its spin lies 0.05 eV higher. Among the states within 0.1 eV of the edge, that vertical distance falls to zero. The other spin's edge lies about 0.98 eV higher.", "Holes, whose edge lies at M: 47.6 mₑ in the ab plane and 60 along c, with a harmonic mean of 51. Their density-of-states mass, that of one band with both spins which would hold as many carriers as all their valleys do, is 15.0 mₑ. At the edge's own wavevector, the next band of its spin lies 0.07 eV lower. Among the states within 0.1 eV of the edge, that vertical distance falls to zero. The other spin's edge lies about 1.36 eV lower.", "HSE06 puts the valence top at Γ, so the holes' masses may differ from these.", "The gap of these bands, 1.44 eV, is well under HSE06's, 3.87, so their edges may be other states than the real ones, or have other shapes.", "The interpolation failed our checks on a uniform k-mesh of 144 points, so these masses are from one of 486, with any finer points near the band edges.", "A check of the slopes at some points suggests that the interpolation makes the electrons about 11% too heavy.", "The remaining notes are on the crystal's structure and ground state.", "The ground state's moments on plutonium are the spins alone, without the orbital moments that spin–orbit coupling brings. The real moments on plutonium, and their order, may be quite different, or they may vanish.", "The magnetic order is undecided, since the lowest states are too close to rank with confidence.", "A distortion to a lower symmetry strains the crystal by up to 1.5% and shifts atoms by up to 0.04 Å, which is averaged out in the structure that is given."], "on_the_method": {"known_error": "We have no test on magnets or on bands as narrow as its electrons' and holes', whose masses depend strongly on the functional, and whose real carriers often hop as small polarons."}}, "run_times": {"this_property": ["r²SCAN single point with band energies, 8 runs (18 atoms, 120 k-points, spin-polarised): from 52 s (bands at 74 k-points) to 4.7 min (bands at 244 k-points) on 16 vCPUs, summing to 26 min.", "BoltzTraP2, band interpolation and Boltzmann transport, 2 runs (18 atoms, 10 bands): 4 s (95 irreducible k-points) and 6 s (405 irreducible k-points) on 4 vCPUs (AMD EPYC).", "Together these used 6.9 vCPU-hours."]}}